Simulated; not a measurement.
{"formula": "BaTeF6", "space_group": "C2/m", "property": "Bader charges", "method": {"name": "r²SCAN, with Bader's analysis of the density", "program": "our DFT code", "known_error": "In our tests on over 100 crystals, our DFT code's and VASP's mean charges of an element differed by 0.01 e in the median, and by about 0.3 e at most, in perchlorates, where our DFT code's match a calculation with all the electrons."}, "notes": ["A Bader charge is not an oxidation state: in a salt it's usually smaller, and in an alloy it also counts how the atoms share the space.", "Our own script averages the atoms' charges, and gives any maximum of the density on a bond between two like atoms of a non-metal or metalloid to those atoms.", "The values leave out spin–orbit coupling.", "The remaining notes are on the crystal's structure and ground state.", "The gap of a halide in r²SCAN is typically 25 to 35% too narrow, by our tests.", "With spin–orbit coupling a gap in r²SCAN is usually too narrow, so it needn't be nearer the real one than the gap without."], "caution": "The crystal's structure or ground state is in some doubt; see the notes after the results.", "structure": {"cell": {"a": 11.41, "b": 6.616, "c": 6.585, "beta": 125.24}, "sites": [["Ba", "2a", 0, 0, 0], ["Te", "2d", 0, 0.5, 0.5], ["F", "4i", 0.2779, 0, 0.2476], ["F", "8j", 0.0151, 0.2776, 0.293]], "relaxed_in": "r²SCAN", "starting_structure": "a calculated one from the Alexandria database"}, "values": {"mean_charges_e": {"Ba": 1.78, "Te": 2.79, "F": -0.76}, "mean_basin_volumes_Å3": {"Ba": 26.8, "Te": 13.2, "F": 18.2}}, "ground_state": {"method": "r²SCAN", "program": "our DFT code", "energy_above_hull_meV_per_atom": 149, "magnetic_order": "none"}, "notes_on_the_results": {"notes": ["The basins leave out 27% of the cell, where the density is under 0.001 electrons per bohr³.", "The remaining notes are on the crystal's structure and ground state.", "Started from a learned potential's guess instead, DFT relaxes the crystal into another form, with space group R-3m and 16.03 Å³ per atom, which is 43 meV per atom lower.", "The crystal lies 149 meV per atom above another structure of this formula, one built by analogy with a form of PbTeF₆, in space group P2_1/c.", "Another structure of this formula, a measured one (COD 1521201) in space group Fdd2, lies 147 meV per atom below the crystal."]}, "run_times": {"this_property": ["Our DFT code, r²SCAN single point with Bader charges (8 atoms, 192 k-points): 13 s on 4 vCPUs (AMD EPYC)."]}}